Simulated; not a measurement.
{"formula": "K2PaWO6", "space_group": "Fm-3m", "property": "Bader charges", "method": {"name": "r²SCAN, with Bader's analysis of the density", "program": "our DFT code", "known_error": "In our tests on over 100 crystals, our DFT code's and VASP's mean charges of an element differed by 0.01 e in the median, and by about 0.3 e at most, in perchlorates, where our DFT code's match a calculation with all the electrons."}, "notes": ["A Bader charge is not an oxidation state: in a salt it's usually smaller, and in an alloy it also counts how the atoms share the space.", "Our own script averages the atoms' charges, and gives any maximum of the density on a bond between two like atoms of a non-metal or metalloid to those atoms.", "Electrons between the atoms, as in an electride, count as an atom's unless the density has a maximum there.", "The values leave out spin–orbit coupling.", "The remaining notes are on the crystal's structure and ground state.", "Few compounds of Pa have been made, so a missing competing phase is likelier than usual.", "Without a U, r²SCAN can turn an insulating oxide or halide with moments into a metal.", "The magnetic orders were compared without spin–orbit coupling, which is strong on W, and can change which is lowest.", "r²SCAN can give a metal moments that are too large, or that the real one lacks, and can choose the wrong order."], "caution": "The crystal's structure or ground state is in some doubt; see the notes after the results.", "structure": {"cell": {"a": 8.301}, "sites": [["K", "8c", 0.25, 0.25, 0.25], ["Pa", "4a", 0, 0, 0], ["W", "4b", 0.5, 0.5, 0.5], ["O", "24e", 0.2638, 0, 0]], "relaxed_in": "r²SCAN", "starting_structure": "a calculated one from the Alexandria database"}, "values": {"mean_charges_e": {"K": 0.84, "Pa": 2.89, "W": 2.91, "O": -1.25}, "mean_basin_volumes_Å3": {"K": 17.0, "Pa": 15.8, "W": 9.4, "O": 14.0}}, "ground_state": {"method": "r²SCAN", "program": "our DFT code", "energy_above_hull_meV_per_atom": 64, "magnetic_order": "ferromagnetic"}, "notes_on_the_results": {"notes": ["The remaining notes are on the crystal's structure and ground state.", "The crystal's relaxation began in space group I4/mmm with 10 atoms in the primitive cell, and ended within 0.03 Å of the higher symmetry of space group Fm-3m.", "The W ions lie on a symmetry axis and, by a rough count from the net moment, may have their d level partly filled. Uniform strains that split it led to no clearly lower state, but no run started from a Jahn–Teller distortion that alternates from ion to ion. So r²SCAN could have missed a gap that needs such a distortion, or an order of the orbitals or charges."]}, "run_times": {"this_property": ["Our DFT code, r²SCAN single point with Bader charges (10 atoms, 864 k-points, spin-polarised): 1.8 min on 4 vCPUs (Intel Xeon)."]}}